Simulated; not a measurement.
{"formula": "YbPdSb", "space_group": "Pnma", "property": "Bader charges", "method": {"name": "r²SCAN, with Bader's analysis of the density", "program": "our DFT code", "known_error": "In our tests on over 100 crystals, our DFT code's and VASP's mean charges of an element differed by 0.01 e in the median, and by about 0.3 e at most, in perchlorates, where our DFT code's match a calculation with all the electrons."}, "notes": ["A Bader charge is not an oxidation state: in a salt it's usually smaller, and in an alloy it also counts how the atoms share the space.", "Our own script averages the atoms' charges, and gives any maximum of the density on a bond between two like atoms of a non-metal or metalloid to those atoms.", "Electrons between the atoms, as in an electride, count as an atom's unless the density has a maximum there.", "The values leave out spin–orbit coupling.", "The remaining notes are on the crystal's structure and ground state.", "r²SCAN binds trivalent Yb too weakly, by about 0.6 eV for each Yb atom beyond its usual error, and divalent YbCl₂ by 0.4, in our tests against measurement. It also puts Yb's filled 4f levels too high, which narrows the gap of a compound of divalent Yb or closes it."], "caution": "The crystal's structure or ground state is in some doubt; see the notes after the results.", "structure": {"cell": {"a": 7.281, "b": 4.607, "c": 7.889}, "sites": [["Yb", "4c", 0.0035, 0.25, 0.2067], ["Pd", "4c", 0.3141, 0.25, 0.9217], ["Sb", "4c", 0.2075, 0.25, 0.5944]], "relaxed_in": "r²SCAN", "starting_structure": "a calculated one from the Materials Project"}, "values": {"mean_charges_e": {"Yb": 1.44, "Pd": -0.83, "Sb": -0.61}, "mean_basin_volumes_Å3": {"Yb": 16.6, "Pd": 22.3, "Sb": 27.3}}, "ground_state": {"method": "r²SCAN", "program": "our DFT code", "energy_above_hull_meV_per_atom": 0, "magnetic_order": "none"}, "notes_on_the_results": {"notes": ["The remaining notes are on the crystal's structure and ground state.", "Spin–orbit coupling takes the ground state's density of states at the Fermi level from 0.91 to 2.66 per eV per atom. So large a change may come from a sharp peak, and is then unreliable."]}, "run_times": {"this_property": ["Our DFT code, r²SCAN single point with Bader charges (12 atoms, 320 k-points): 74 s on 4 vCPUs (AMD EPYC)."]}}